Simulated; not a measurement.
{"series": "ZnO with n Ca on cation sites, in a cell of 48 formula units, as a film at 0% strain", "what_changes": "the number n", "about": "These values are gathered from the members' own records, and the series may have further members that aren't given here. A pair of members is compared in the methods that have both. The methods disagree on it if two put it in opposite orders, each by more than any stated margin, and it's otherwise too close to tell if one is within that margin. Signs are counted likewise. A percentage is null where the mean size is within the margin. Agreement between methods doesn't show that they're right.", "quantities": [{"quantity": "the wurtzite phase's gap, in eV", "methods_and_checks": ["DFT, from structures that the learned potential PET-MAD proposed. Each semilocal functional has its own relaxations, and any other method is a single point on those of r²SCAN+rVV10. A film is a bulk cell, strained from its own composition's stress-free wurtzite phase. The gap counts a defect's level. The nearest checks against measurements follow. The HSE06 gap, against AlScN, AlBN, AlYN and ZnMgO films: 12% off on 13 values (mark 10%); the changes are 39% off; 7 of 8 go the right way. This missed our marks."], "members": [{"member": "n = 0 (Zn48O48)", "r²SCAN+rVV10": 1.21, "r²SCAN": 1.26, "PBEsol": 0.72, "LDA": 0.81, "HSE06": 2.57, "G₀W₀@r²SCAN": 3.09}, {"member": "n = 4 (Zn44Ca4O48)", "r²SCAN+rVV10": 1.45, "r²SCAN": 1.5, "PBEsol": 0.97, "LDA": 1.07, "HSE06": 2.79}, {"member": "n = 12 (Zn36Ca12O48)", "r²SCAN+rVV10": 1.88, "r²SCAN": 1.92, "PBEsol": 1.43, "LDA": 1.52, "HSE06": 3.15}], "agreement": {"margin": 0.03, "all methods": {"on_each_member's_sign": {"agree": 3, "disagree": 0}, "on_each_pair's_order": {"agree": 3, "disagree": 0}}, "r²SCAN against r²SCAN+rVV10": {"on_each_member's_sign": {"agree": 3, "disagree": 0}, "on_each_pair's_order": {"agree": 3, "disagree": 0}, "mean_difference": 0.0467, "mean_absolute_difference_as_percent_of_the_mean_size": 3.1, "mean_absolute_difference_in_changes_between_members_as_percent_of_their_mean_size": 1.5}, "PBEsol against r²SCAN+rVV10": {"on_each_member's_sign": {"agree": 3, "disagree": 0}, "on_each_pair's_order": {"agree": 3, "disagree": 0}, "mean_difference": -0.473, "mean_absolute_difference_as_percent_of_the_mean_size": 31.3, "mean_absolute_difference_in_changes_between_members_as_percent_of_their_mean_size": 6.0}, "LDA against r²SCAN+rVV10": {"on_each_member's_sign": {"agree": 3, "disagree": 0}, "on_each_pair's_order": {"agree": 3, "disagree": 0}, "mean_difference": -0.38, "mean_absolute_difference_as_percent_of_the_mean_size": 25.1, "mean_absolute_difference_in_changes_between_members_as_percent_of_their_mean_size": 6.0}, "HSE06 against r²SCAN+rVV10": {"on_each_member's_sign": {"agree": 3, "disagree": 0}, "on_each_pair's_order": {"agree": 3, "disagree": 0}, "mean_difference": 1.32, "mean_absolute_difference_as_percent_of_the_mean_size": 87.4, "mean_absolute_difference_in_changes_between_members_as_percent_of_their_mean_size": 13.4}}}, {"quantity": "the barrier to uniform reversal by the layered hexagonal structure, in meV per formula unit", "methods_and_checks": ["DFT, from structures that the learned potential PET-MAD proposed. Each semilocal functional has its own relaxations, and any other method is a single point on those of r²SCAN+rVV10. A film is a bulk cell, strained from its own composition's stress-free wurtzite phase. A barrier is its top over the starting state, so it leaves out the larger climb from any lower structure on the way. Barriers have no measured values. The nearest checks against measurements follow, for r²SCAN+rVV10. The steepest slope of a uniform reversal's energy against its polarisation, in stress-free cells, against alloy films' coercive fields: 4.0 times as large on 9 values (mark 50%). This missed our marks. In clamped AlScN it's 6 times. Films switch by nuclei and moving walls. That slope's relative changes, against those of coercive fields: the changes are 39% off; 12 of 14 go the right way. This met our marks."], "members": [{"member": "n = 0 (Zn48O48)", "r²SCAN+rVV10": 251.5, "r²SCAN": 249.1, "PBEsol": 247.0, "LDA": 268.8, "HSE06": 286.3, "RPA@r²SCAN": 278.1}, {"member": "n = 4 (Zn44Ca4O48)", "r²SCAN+rVV10": 219.2, "r²SCAN": 217.6, "PBEsol": 217.2, "LDA": 234.9, "HSE06": 252.2}, {"member": "n = 12 (Zn36Ca12O48)", "r²SCAN+rVV10": 154.7, "r²SCAN": 164.0, "PBEsol": 165.7, "LDA": 170.9, "HSE06": 199.6}], "agreement": {"margin": 2.0, "all methods": {"on_each_member's_sign": {"agree": 3, "disagree": 0}, "on_each_pair's_order": {"agree": 3, "disagree": 0}}, "r²SCAN against r²SCAN+rVV10": {"on_each_member's_sign": {"agree": 3, "disagree": 0}, "on_each_pair's_order": {"agree": 3, "disagree": 0}, "mean_difference": 1.77, "mean_absolute_difference_as_percent_of_the_mean_size": 2.1, "mean_absolute_difference_in_changes_between_members_as_percent_of_their_mean_size": 12.1}, "PBEsol against r²SCAN+rVV10": {"on_each_member's_sign": {"agree": 3, "disagree": 0}, "on_each_pair's_order": {"agree": 3, "disagree": 0}, "mean_difference": 1.5, "mean_absolute_difference_as_percent_of_the_mean_size": 2.8, "mean_absolute_difference_in_changes_between_members_as_percent_of_their_mean_size": 16.0}, "LDA against r²SCAN+rVV10": {"on_each_member's_sign": {"agree": 3, "disagree": 0}, "on_each_pair's_order": {"agree": 3, "disagree": 0}, "mean_difference": 16.4, "mean_absolute_difference_as_percent_of_the_mean_size": 7.9, "mean_absolute_difference_in_changes_between_members_as_percent_of_their_mean_size": 1.7}, "HSE06 against r²SCAN+rVV10": {"on_each_member's_sign": {"agree": 3, "disagree": 0}, "on_each_pair's_order": {"agree": 3, "disagree": 0}, "mean_difference": 37.6, "mean_absolute_difference_as_percent_of_the_mean_size": 18.0, "mean_absolute_difference_in_changes_between_members_as_percent_of_their_mean_size": 12.3}}}, {"quantity": "the barrier on the lowest free path found, in meV per formula unit", "methods_and_checks": ["DFT, from structures that the learned potential PET-MAD proposed. Each semilocal functional has its own relaxations, and any other method is a single point on those of r²SCAN+rVV10. A film is a bulk cell, strained from its own composition's stress-free wurtzite phase. A barrier is its top over the starting state, so it leaves out the larger climb from any lower structure on the way. On a free path the rows of atoms needn't reverse in step, so its barrier depends on the cell's size. The main method is r²SCAN+rVV10. The other methods have only the saddle that is highest in the main one. Barriers have no measured values. The nearest checks against measurements follow, for r²SCAN+rVV10. The steepest slope of a uniform reversal's energy against its polarisation, in stress-free cells, against alloy films' coercive fields: 4.0 times as large on 9 values (mark 50%). This missed our marks. In clamped AlScN it's 6 times. Films switch by nuclei and moving walls. That slope's relative changes, against those of coercive fields: the changes are 39% off; 12 of 14 go the right way. This met our marks."], "members": [{"member": "n = 0 (Zn48O48)", "r²SCAN+rVV10": 69.5, "r²SCAN": 63.7, "PBEsol": 61.4, "LDA": 69.4, "HSE06": 60.4}, {"member": "n = 4 (Zn44Ca4O48)", "r²SCAN+rVV10": 59.1, "r²SCAN": 53.7, "PBEsol": 52.2, "LDA": 59.5, "HSE06": 50.6}, {"member": "n = 12 (Zn36Ca12O48)", "r²SCAN+rVV10": 46.2, "r²SCAN": 41.6, "PBEsol": 40.3, "LDA": 46.4, "HSE06": 38.0}], "agreement": {"margin": 2.0, "all methods": {"on_each_member's_sign": {"agree": 3, "disagree": 0}, "on_each_pair's_order": {"agree": 3, "disagree": 0}}, "r²SCAN against r²SCAN+rVV10": {"on_each_member's_sign": {"agree": 3, "disagree": 0}, "on_each_pair's_order": {"agree": 3, "disagree": 0}, "mean_difference": -5.27, "mean_absolute_difference_as_percent_of_the_mean_size": 9.0, "mean_absolute_difference_in_changes_between_members_as_percent_of_their_mean_size": 5.2}, "PBEsol against r²SCAN+rVV10": {"on_each_member's_sign": {"agree": 3, "disagree": 0}, "on_each_pair's_order": {"agree": 3, "disagree": 0}, "mean_difference": -6.97, "mean_absolute_difference_as_percent_of_the_mean_size": 12.0, "mean_absolute_difference_in_changes_between_members_as_percent_of_their_mean_size": 9.4}, "LDA against r²SCAN+rVV10": {"on_each_member's_sign": {"agree": 3, "disagree": 0}, "on_each_pair's_order": {"agree": 3, "disagree": 0}, "mean_difference": 0.167, "mean_absolute_difference_as_percent_of_the_mean_size": 0.4, "mean_absolute_difference_in_changes_between_members_as_percent_of_their_mean_size": 2.1}, "HSE06 against r²SCAN+rVV10": {"on_each_member's_sign": {"agree": 3, "disagree": 0}, "on_each_pair's_order": {"agree": 3, "disagree": 0}, "mean_difference": -8.6, "mean_absolute_difference_as_percent_of_the_mean_size": 14.8, "mean_absolute_difference_in_changes_between_members_as_percent_of_their_mean_size": 3.9}}}, {"quantity": "the polarisation that reverses by the layered hexagonal structure, in μC/cm²", "methods_and_checks": ["DFT, from structures that the learned potential PET-MAD proposed. Each semilocal functional has its own relaxations, and any other method is a single point on those of r²SCAN+rVV10. A film is a bulk cell, strained from its own composition's stress-free wurtzite phase. The nearest checks against measurements follow, for r²SCAN+rVV10. The polarisation, against the remanent one of AlScN, AlBN, AlYN, AlGdN, GaScN and ZnMgO films: 7% off on 15 values (mark 10%); the changes are 37% off; 6 of 6 go the right way. This met our marks."], "members": [{"member": "n = 0 (Zn48O48)", "r²SCAN+rVV10": 85.5, "r²SCAN": 84.9, "PBEsol": 85.6, "LDA": 88.1}, {"member": "n = 4 (Zn44Ca4O48)", "r²SCAN+rVV10": 80.7, "r²SCAN": 80.3, "PBEsol": 81.4, "LDA": 83.7}, {"member": "n = 12 (Zn36Ca12O48)", "r²SCAN+rVV10": 69.9, "r²SCAN": 70.3, "PBEsol": 72.2, "LDA": 73.4}], "agreement": {"margin": 0.3, "all methods": {"on_each_member's_sign": {"agree": 3, "disagree": 0}, "on_each_pair's_order": {"agree": 3, "disagree": 0}}, "r²SCAN against r²SCAN+rVV10": {"on_each_member's_sign": {"agree": 3, "disagree": 0}, "on_each_pair's_order": {"agree": 3, "disagree": 0}, "mean_difference": -0.2, "mean_absolute_difference_as_percent_of_the_mean_size": 0.6, "mean_absolute_difference_in_changes_between_members_as_percent_of_their_mean_size": 6.4}, "PBEsol against r²SCAN+rVV10": {"on_each_member's_sign": {"agree": 3, "disagree": 0}, "on_each_pair's_order": {"agree": 3, "disagree": 0}, "mean_difference": 1.03, "mean_absolute_difference_as_percent_of_the_mean_size": 1.3, "mean_absolute_difference_in_changes_between_members_as_percent_of_their_mean_size": 14.1}, "LDA against r²SCAN+rVV10": {"on_each_member's_sign": {"agree": 3, "disagree": 0}, "on_each_pair's_order": {"agree": 3, "disagree": 0}, "mean_difference": 3.03, "mean_absolute_difference_as_percent_of_the_mean_size": 3.9, "mean_absolute_difference_in_changes_between_members_as_percent_of_their_mean_size": 5.8}}}]}